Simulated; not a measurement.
{"formula": "YSn3S6", "space_group": "P2_1/m", "property": "relaxed structure and formation energy", "method": {"name": "r²SCAN", "program": "dft", "known_error": "On compounds other than oxides and halides in our tests, it missed measured formation enthalpies by 0.06 eV per atom and volumes by 1.6% on average. Its competing phases and elements may have used any of our builds. Put on one zero, their energies agreed within 0.13 meV per atom in nine of ten, but about one magnetic run in fifty ended in another state."}, "notes": ["The values with spin–orbit coupling rest on a further run, with no atom moved. All the others leave it out.", "The hull is built from a list of measured and predicted phases of these elements, in the same method. Most of those were relaxed by a learned potential and then loosely by DFT, which in a few left the potential's cell as it was.", "In our tests the cohesive energies of 22 transition metals missed by 0.4 eV per atom on average, and a compound carries its elements' errors in proportion.", "The states at the Fermi level are averaged over about 0.1 eV.", "A label such as Sn1 counts that element's sites, in the structure's order.", "The formation energy is relative to hcp Y (ferromagnetic in r²SCAN, unlike the real metal; the moments lower that metal by about 40 meV per Y atom), grey Sn and orthorhombic S₈.", "Our list of phases has no other structure of this formula, so none was compared."], "values": {"formation_energy_eV_per_atom": -0.881, "energy_above_hull_meV_per_atom": 90, "cohesive_energy_eV_per_atom": 4.04, "band_gap_eV": 0.0, "states_at_fermi_level_per_eV_per_atom": 0.28, "unenhanced_sommerfeld_coefficient_mJ_per_K2_per_mol_of_atoms": 0.67, "density_g_per_cm3": 4.35, "volume_Å3_per_atom": 24.31, "magnetic_order": "none", "formation_energy_with_spin_orbit_eV_per_atom": -0.875, "band_gap_with_spin_orbit_eV": 0.0, "states_at_fermi_level_with_spin_orbit_per_eV_per_atom": 0.28, "dimensions_of_bonding": 3, "is_polar": false, "nearest_neighbours_Å": {"Sn–S": 2.47, "Y–S": 2.79}, "neighbours": {"Y": "8 S at 2.79 to 3.01 Å", "Sn1": "3 S (2 at 2.55 and 1 at 2.67 Å) [SnS₃ trigonal pyramid]", "Sn2": "6 S at 2.59 to 2.87 Å [SnS₆ octahedron, uneven bonds, angles 84 to 103°]", "Sn3": "6 S at 2.47 to 2.70 Å [SnS₆ octahedron, angles 78 to 101°]", "S1 and S4": "3 Sn at 2.55 to 2.67 Å", "S2": "3 Sn (2 at 2.59 and 1 at 2.62 Å) and 1 Y at 3.01 Å", "S3": "3 Sn (1 at 2.64 and 2 at 2.87 Å) and 2 Y at 2.88 Å", "S5": "1 Sn at 2.47 Å and 2 Y at 2.79 Å", "S6": "2 Sn at 2.70 Å and 3 Y (1 at 2.86 and 2 at 2.90 Å)"}, "shortest_distances_of_other_pairs_Å": {"Sn–Sn": 3.64, "Y–Sn": 3.82, "Y–Y": 3.83}, "lowest_mixture_of_other_formulas": [{"formula": "Sn2S3", "space_group": "Pnma", "share_of_atoms": 0.75, "formation_energy_eV_per_atom": -0.491, "structure_is_from": "the Materials Project"}, {"formula": "Y2S3", "space_group": "Ia-3", "share_of_atoms": 0.25, "formation_energy_eV_per_atom": -2.408, "structure_is_by_analogy": true}], "energy_above_that_mixture_meV_per_atom": 90}, "structure": {"cell": {"a": 11.257, "b": 3.831, "c": 12.776, "beta": 118.07}, "sites": [["Y", "2e", 0.221, 0.25, 0.0668], ["Sn", "2e", 0.3711, 0.25, 0.5143], ["Sn", "2e", 0.6294, 0.25, 0.1492], ["Sn", "2e", 0.9424, 0.25, 0.7449], ["S", "2e", 0.102, 0.25, 0.4017], ["S", "2e", 0.2037, 0.25, 0.8248], ["S", "2e", 0.5852, 0.25, 0.9272], ["S", "2e", 0.6239, 0.25, 0.3517], ["S", "2e", 0.7307, 0.25, 0.7592], ["S", "2e", 0.9783, 0.25, 0.0865]], "relaxed_in": "r²SCAN", "before_relaxation": {"source": "a calculated one from the Alexandria database", "space_group": "P2_1/m", "cell": {"a": 11.325, "b": 3.865, "c": 12.294, "beta": 114.54}, "sites": [["Y", "2e", 0.2144, 0.25, 0.0611], ["Sn", "2e", 0.3476, 0.25, 0.4798], ["Sn", "2e", 0.6193, 0.25, 0.1557], ["Sn", "2e", 0.9591, 0.25, 0.7407], ["S", "2e", 0.0887, 0.25, 0.4117], ["S", "2e", 0.2131, 0.25, 0.8205], ["S", "2e", 0.5934, 0.25, 0.9289], ["S", "2e", 0.6075, 0.25, 0.3661], ["S", "2e", 0.748, 0.25, 0.7618], ["S", "2e", 0.9747, 0.25, 0.0874]]}}, "notes_on_the_results": {"notes": ["DFT reaches this structure both by itself and after a learned potential has taken the relaxation's first steps. No distortion of lower symmetry was looked for, except any that an order of spins or orbitals brings, so the crystal may be unstable against one.", "Through its 8 S, Y shares faces with 2 Y and 1 Sn, edges with 2 Y and 5 Sn, and corners with 4 Sn. Through its 3 S, Sn1 shares corners with 6 Sn (Sn–S–Sn 97 to 131°). Through its 6 S, Sn2 shares edges with 3 Y and 4 Sn, and corners with 2 Y and 4 Sn (Sn–S–Sn 131 to 132°). Through its 6 S, Sn3 shares a face with 1 Y, edges with 2 Y and 2 Sn, and corners with 2 Y and 4 Sn (Sn–S–Sn 100 to 132°).", "The Y₂S₃ in the mixture lies 9 meV per atom below a measured form, which is in space group P2_1/m (COD 4030479).", "No lower state came from starting with parallel or opposed spins.", "It has no gap, as the valence and conduction bands overlap, by at least 0.69 eV.", "With spin–orbit coupling it has no gap, as the valence and conduction bands overlap by at least 0.69 eV. Without it there is none, as they overlap by at least 0.69 eV. The two overlaps come from different k-points, so a change in them needn't all be the coupling's."]}, "run_times": {"relaxation_and_ground_state": ["The learned potential PET-MAD, first guess at the structure, which DFT may not use (20 atoms): 17 s on 4 vCPUs (AMD EPYC).", "r²SCAN single point, 2 runs (20 atoms, 18 k-points, spin-polarised): 23 to 28 s each on 4 vCPUs (AMD EPYC).", "r²SCAN single point, 9 runs: from 8 s (20 atoms, 72 k-points, light settings) to 50 s (40 atoms, 36 k-points, spin-polarised, light settings) on 16 vCPUs (AMD EPYC), summing to 2.8 min.", "r²SCAN relaxation, 2 runs (20 atoms): 20 s (40 k-points, 9 steps) and 54 s (84 k-points, 13 steps) on 16 vCPUs (AMD EPYC).", "r²SCAN single point with band energies, 3 runs (20 atoms, 90 k-points): from 13 s (bands at 8 k-points) to 23 s (bands at 152 k-points) on 16 vCPUs (AMD EPYC), summing to 54 s.", "r²SCAN single point with density of states (20 atoms, 48 k-points, 384-point k-mesh for the density of states): 17 s on 16 vCPUs (AMD EPYC).", "r²SCAN+SOC single point with density of states (20 atoms, 48 k-points, 384-point k-mesh for the density of states): 85 s on 16 vCPUs (AMD EPYC).", "r²SCAN+SOC single point with band energies (20 atoms, 48 k-points, bands at 14 k-points): 27 s on 16 vCPUs (AMD EPYC).", "Together these used 2.0 vCPU-hours."]}}